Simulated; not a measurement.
{"formula": "C10H24Cl4CuN4S2", "space_group": "P-1", "property": "orbital make-up of the electronic states", "method": {"name": "r²SCAN+rVV10, with Löwdin's projections of the states", "program": "our DFT code", "known_error": "In our tests on 61 crystals, our DFT code and VASP agreed within 0.05 eV on a centre and 1 point on a share nine times in ten, but another choice of orbitals often changes a share by 10 to 60% of itself, and typically moves a centre by 0.1 eV, or by 0.3 for an early metal's d and 0.7 for a metal's p."}, "notes": ["Our DFT code projects the states on free atoms' orbitals, made orthogonal by Löwdin's method, and our own script averages over energy, so counts and shares are approximate.", "A shell's centre is the mean energy of the middle 80% of its filled states, over all its element's atoms, and its marks are the means around their 10% and 90% points. Its count includes its share of the bonds, so a formally empty shell has one too.", "Energies are from the valence-band top, and states are counted down to −12 eV. A shell may have gaps between its marks, so its centre is a mean and needn't be a level. Weight in a distant band can pull a mark far out, and the centre too.", "The shares of the highest filled and the lowest empty state are means over any states that are degenerate with them. Those within 0.3 eV can differ, since a flatter band nearby can outweigh that state.", "The rest of the states lies in shells that aren't named, such as most elements' outer s, or in no orbital, as between the atoms. Most metals' empty p shells aren't projected on, so their neighbours' counts and shares take in part of that weight.", "The remaining notes are on the crystal's structure and ground state.", "r²SCAN binds monovalent Cu in halides too weakly against divalent Cu and the metal, by 0.3 to 0.5 eV for each Cu atom in our tests against measurement. So it makes the real CuCl, CuBr and CuI unstable, and halides with less Cu too stable.", "Without a U, the gap in r²SCAN+rVV10 of a compound with moments on an open d shell can be several times too narrow.", "r²SCAN+rVV10 can choose the wrong magnetic order, or give one to a crystal that really has none."], "caution": "Some of these results are doubtful; see the notes after them.", "values": {"filled_shells": {"N 2p": {"electrons_per_atom": 4.0, "centre_eV": -6.16, "lower_mark_eV": -10.2, "upper_mark_eV": -1.5}, "H 1s": {"electrons_per_atom": 0.6, "centre_eV": -5.73, "lower_mark_eV": -9.9, "upper_mark_eV": -2.3}, "Cu 3d": {"electrons_per_atom": 9.4, "centre_eV": -1.98, "lower_mark_eV": -3.7, "upper_mark_eV": -0.6}, "C 2p": {"electrons_per_atom": 2.9, "centre_eV": -4.87, "lower_mark_eV": -8.8, "upper_mark_eV": -2.2}, "S 3p": {"electrons_per_atom": 3.8, "centre_eV": -3.09, "lower_mark_eV": -6.8, "upper_mark_eV": -0.7}, "Cl 3p": {"electrons_per_atom": 5.6, "centre_eV": -1.75, "lower_mark_eV": -3.5, "upper_mark_eV": -0.7}}, "shares_within_0.3_eV_of_the_valence_band_top_percent": {"Cl 3p": 69, "Cu 3d": 26, "S 3p": 1, "C 2p": 1, "N 2p": 1, "H 1s": 1, "the rest": 2}, "shares_within_0.3_eV_of_the_conduction_band_bottom_percent": {"Cu 3d": 51, "Cl 3p": 44, "H 1s": 1, "the rest": 3}, "shares_of_the_highest_filled_state_percent": {"Cl 3p": 70, "Cu 3d": 25, "C 2p": 1, "S 3p": 1, "H 1s": 1, "the rest": 2}, "shares_of_the_lowest_empty_state_percent": {"Cu 3d": 52, "Cl 3p": 43, "H 1s": 1, "the rest": 3}}, "structure": {"cell": {"a": 7.556, "b": 7.88, "c": 8.728, "alpha": 102.25, "beta": 93.23, "gamma": 114.34}, "sites": [["N", "2i", 0.027, 0.4852, 0.8035], ["N", "2i", 0.3568, 0.6859, 0.8341], ["H", "2i", 0.0559, 0.3964, 0.8602], ["H", "2i", 0.113, 0.5313, 0.2127], ["H", "2i", 0.164, 0.1461, 0.6497], ["H", "2i", 0.2185, 0.0234, 0.4786], ["H", "2i", 0.2911, 0.4387, 0.538], ["H", "2i", 0.3907, 0.0749, 0.8219], ["H", "2i", 0.357, 0.3155, 0.3769], ["H", "2i", 0.3896, 0.6011, 0.8922], ["H", "2i", 0.4218, 0.7399, 0.4347], ["H", "2i", 0.4325, 0.9419, 0.6465], ["H", "2i", 0.4726, 0.8097, 0.8294], ["H", "2i", 0.4873, 0.6156, 0.273], ["Cu", "1a", 0, 0, 0], ["C", "2i", 0.1717, 0.6449, 0.788], ["C", "2i", 0.2785, 0.1096, 0.6016], ["C", "2i", 0.3292, 0.992, 0.6988], ["C", "2i", 0.412, 0.4067, 0.4989], ["C", "2i", 0.4582, 0.2945, 0.6045], ["S", "2i", 0.1006, 0.7867, 0.6959], ["Cl", "2i", 0.218, 0.944, 0.1441], ["Cl", "2i", 0.2433, 0.3044, 0.0069]], "relaxed_in": "r²SCAN+rVV10", "starting_structure": "a measured one from the Crystallography Open Database"}, "ground_state": {"method": "r²SCAN+rVV10", "program": "our DFT code", "energy_above_hull_meV_per_atom": 144, "magnetic_order": "antiferromagnetic"}, "notes_on_the_results": {"notes": ["What a shell has below the lowest energy that is counted, as in the 2s bands of N, O and F, is left out, so its count can be short. That limit may run through a band here, so the marks and centres of N 2p may depend on it.", "The remaining notes are on the crystal's structure and ground state.", "Its volume ends 5% smaller than in the measured structure from which it began. The calculation leaves out thermal and zero-point expansion."]}, "run_times": {"this_property": ["Our DFT code, r²SCAN+rVV10 single point with density of states (90 atoms, 36 k-points, 240-point k-mesh for the density of states, spin-polarised): 3.6 min on 16 vCPUs (AMD EPYC)."]}}